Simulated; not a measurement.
{"series": "Responses to fields and strains: Hf0.5Zr0.5O2 with 2n Ga on cation sites and n anion vacancies, in a cell of 32 formula units, as a (111) film at +2% strain", "what_changes": "the number n", "about": "These values are gathered from the members' own records, and the series may have further members that aren't given here. A pair of members is compared in the methods that have both. The methods disagree on it if two put it in opposite orders, each by more than any stated margin, and it's otherwise too close to tell if one is within that margin. Signs are counted likewise. A percentage is null where the mean size is within the margin. Agreement between methods doesn't show that they're right.", "quantities": [{"quantity": "the polar phase's static permittivity normal to the film", "methods_and_checks": ["DFT, for one domain at 0 K, from structures that the learned potential PET-MAD proposed. Each functional has its own relaxations. Against measurements, the static permittivity of stress-free cells in r²SCAN+rVV10 had errors of −31 to +145% (8 values) in HfO2 and its alloys and −11 to +27% (6 values) in ZrO2 and its alloys."], "members": [{"member": "n = 0 (Hf16Zr16O64)", "r²SCAN+rVV10": 23.8, "r²SCAN": 24.7, "PBEsol": 25.2, "LDA": 23.6}, {"member": "n = 1 (Hf15Zr15Ga2O63)", "r²SCAN+rVV10": 27.0, "r²SCAN": 34.6, "PBEsol": 28.0, "LDA": 26.1}, {"member": "n = 2 (Hf14Zr14Ga4O62)", "note": "In every method the polar cell lies 35 to 38% of the way from the pure phase to the tetragonal phase, so its piezoelectric constants can be far from an undistorted one's.", "r²SCAN+rVV10": 29.3, "r²SCAN": 28.5, "PBEsol": 30.8, "LDA": 31.6}], "agreement": {"margin": 0.3, "all methods": {"on_each_member's_sign": {"agree": 3, "disagree": 0}, "on_each_pair's_order": {"agree": 2, "disagree": 1}}, "r²SCAN against r²SCAN+rVV10": {"on_each_member's_sign": {"agree": 3, "disagree": 0}, "on_each_pair's_order": {"agree": 2, "disagree": 1}, "mean_difference": 2.57, "mean_absolute_difference_as_percent_of_the_mean_size": 11.6, "mean_absolute_difference_in_changes_between_members_as_percent_of_their_mean_size": 152.7}, "PBEsol against r²SCAN+rVV10": {"on_each_member's_sign": {"agree": 3, "disagree": 0}, "on_each_pair's_order": {"agree": 3, "disagree": 0}, "mean_difference": 1.3, "mean_absolute_difference_as_percent_of_the_mean_size": 4.9, "mean_absolute_difference_in_changes_between_members_as_percent_of_their_mean_size": 9.1}, "LDA against r²SCAN+rVV10": {"on_each_member's_sign": {"agree": 3, "disagree": 0}, "on_each_pair's_order": {"agree": 3, "disagree": 0}, "mean_difference": 0.4, "mean_absolute_difference_as_percent_of_the_mean_size": 4.2, "mean_absolute_difference_in_changes_between_members_as_percent_of_their_mean_size": 58.2}}}, {"quantity": "the polar phase's e33, in C/m²", "methods_and_checks": ["DFT, for one domain at 0 K, from structures that the learned potential PET-MAD proposed. Each functional has its own relaxations. Signs are for an axis along the polarisation, as counted from the fluorite structure. This quantity wasn't checked against measurements in HfO2 or ZrO2."], "members": [{"member": "n = 0 (Hf16Zr16O64)", "r²SCAN+rVV10": -1.49, "r²SCAN": -1.49, "PBEsol": -1.42, "LDA": -1.47}, {"member": "n = 1 (Hf15Zr15Ga2O63)", "r²SCAN+rVV10": -1.42, "r²SCAN": -2.71, "PBEsol": -1.39, "LDA": -1.28}, {"member": "n = 2 (Hf14Zr14Ga4O62)", "note": "In every method the polar cell lies 35 to 38% of the way from the pure phase to the tetragonal phase, so its piezoelectric constants can be far from an undistorted one's.", "r²SCAN": -1.68, "PBEsol": -1.54, "LDA": -1.56}]}, {"quantity": "the polar phase's d33 with its plane clamped, in pm/V", "methods_and_checks": ["DFT, for one domain at 0 K, from structures that the learned potential PET-MAD proposed. Each functional has its own relaxations. Signs are for an axis along the polarisation, as counted from the fluorite structure. This quantity wasn't checked against measurements in HfO2 or ZrO2."], "members": [{"member": "n = 0 (Hf16Zr16O64)", "r²SCAN+rVV10": -1.32, "r²SCAN": -1.55, "PBEsol": -1.1, "LDA": -0.76}, {"member": "n = 1 (Hf15Zr15Ga2O63)", "note": "Its own record lists a doubt. The polar phase's softest strain has a modulus of 91 GPa in r²SCAN+rVV10, 55 GPa in r²SCAN, 87 GPa in PBEsol and 93 GPa in LDA, so the constants d that involve it are uncertain.", "r²SCAN+rVV10": -0.47, "r²SCAN": 3.35, "PBEsol": -0.39, "LDA": 0.11}, {"member": "n = 2 (Hf14Zr14Ga4O62)", "note": "In every method the polar cell lies 35 to 38% of the way from the pure phase to the tetragonal phase, so its piezoelectric constants can be far from an undistorted one's.", "r²SCAN": 0.61, "PBEsol": 1.75, "LDA": 1.78}]}, {"quantity": "the monoclinic phase's static permittivity normal to the film, with its long axis (when stress-free) at about 55° to the film's normal, its twofold axis at about 55° to the film's normal and the normal within its obtuse angle", "methods_and_checks": ["DFT, for one domain at 0 K, from structures that the learned potential PET-MAD proposed. Each functional has its own relaxations. Against measurements, the static permittivity of stress-free cells in r²SCAN+rVV10 had errors of −31 to +145% (8 values) in HfO2 and its alloys and −11 to +27% (6 values) in ZrO2 and its alloys."], "members": [{"member": "n = 0 (Hf16Zr16O64)", "r²SCAN+rVV10": 20.5, "r²SCAN": 20.9, "PBEsol": 21.3, "LDA": 20.2}, {"member": "n = 1 (Hf15Zr15Ga2O63)", "r²SCAN+rVV10": 23.4, "r²SCAN": 22.0, "PBEsol": 22.4, "LDA": 20.7}, {"member": "n = 2 (Hf14Zr14Ga4O62)", "r²SCAN+rVV10": 20.0, "r²SCAN": 20.7, "PBEsol": 20.8, "LDA": 19.6}], "agreement": {"margin": 0.2, "all methods": {"on_each_member's_sign": {"agree": 3, "disagree": 0}, "on_each_pair's_order": {"agree": 2, "disagree": 0, "too_close_to_tell": 1}}, "r²SCAN against r²SCAN+rVV10": {"on_each_member's_sign": {"agree": 3, "disagree": 0}, "on_each_pair's_order": {"agree": 2, "disagree": 0, "too_close_to_tell": 1}, "mean_difference": -0.1, "mean_absolute_difference_as_percent_of_the_mean_size": 3.9, "mean_absolute_difference_in_changes_between_members_as_percent_of_their_mean_size": 61.8}, "PBEsol against r²SCAN+rVV10": {"on_each_member's_sign": {"agree": 3, "disagree": 0}, "on_each_pair's_order": {"agree": 3, "disagree": 0}, "mean_difference": 0.2, "mean_absolute_difference_as_percent_of_the_mean_size": 4.1, "mean_absolute_difference_in_changes_between_members_as_percent_of_their_mean_size": 52.9}, "LDA against r²SCAN+rVV10": {"on_each_member's_sign": {"agree": 3, "disagree": 0}, "on_each_pair's_order": {"agree": 3, "disagree": 0}, "mean_difference": -1.13, "mean_absolute_difference_as_percent_of_the_mean_size": 5.3, "mean_absolute_difference_in_changes_between_members_as_percent_of_their_mean_size": 70.6}}}, {"quantity": "the tetragonal phase's static permittivity normal to the film, with its fourfold axis at about 55° to the film's normal", "methods_and_checks": ["DFT, for one domain at 0 K, from structures that the learned potential PET-MAD proposed. Each functional has its own relaxations. Against measurements, the static permittivity of stress-free cells in r²SCAN+rVV10 had errors of −31 to +145% (8 values) in HfO2 and its alloys and −11 to +27% (6 values) in ZrO2 and its alloys."], "members": [{"member": "n = 1 (Hf15Zr15Ga2O63)", "note": "In every method the tetragonal cell has distorted with the cell's own period, and only 53 to 57% of the Hf and Zr that could have eight bonds keep them. That can halve its permittivity.", "r²SCAN+rVV10": 36.1, "r²SCAN": 40.7, "PBEsol": 38.4, "LDA": 32.9}, {"member": "n = 2 (Hf14Zr14Ga4O62)", "note": "In every method the tetragonal cell has distorted with the cell's own period, and only 29 to 38% of the Hf and Zr that could have eight bonds keep them. That can halve its permittivity.", "r²SCAN+rVV10": 30.9, "PBEsol": 34.4, "LDA": 28.7}], "agreement": {"margin": 0.3, "all methods": {"on_each_member's_sign": {"agree": 2, "disagree": 0}, "on_each_pair's_order": {"agree": 1, "disagree": 0}}, "PBEsol against r²SCAN+rVV10": {"on_each_member's_sign": {"agree": 2, "disagree": 0}, "on_each_pair's_order": {"agree": 1, "disagree": 0}, "mean_difference": 2.9, "mean_absolute_difference_as_percent_of_the_mean_size": 8.7, "mean_absolute_difference_in_changes_between_members_as_percent_of_their_mean_size": 23.1}, "LDA against r²SCAN+rVV10": {"on_each_member's_sign": {"agree": 2, "disagree": 0}, "on_each_pair's_order": {"agree": 1, "disagree": 0}, "mean_difference": -2.7, "mean_absolute_difference_as_percent_of_the_mean_size": 8.1, "mean_absolute_difference_in_changes_between_members_as_percent_of_their_mean_size": 19.2}}}]}